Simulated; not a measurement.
{"formula": "Ti3Ni2", "space_group": "Pmmm", "property": "electric field gradients and quadrupole couplings", "method": {"name": "r²SCAN", "program": "our DFT code", "known_error": "In our tests on 74 crystals, 83 quadrupole couplings of various elements lay typically 10% from the measured ones, and within 25% four times in five, though small ones can be far off."}, "notes": ["The gradients are for atoms at rest. Vzz is the tensor's principal value of largest size. A coupling is the size of eQVzz/h, for the isotope's tabulated quadrupole moment Q (Stone, IAEA, INDC(NDS)-0833, 2021). A site's number counts its element's sites in the structure's order.", "The gradient at Ni1, Ni2, Ni3 and Ni4 is less sure than the known error says. In our repeats of gradients over 0.3 × 10²¹ V/m² that passed our other checks, our DFT code's and VASP's sizes differed by over a quarter at 17 of 48 sites of Ni and 12 of 44 of Ir, against 4% of all others."], "caution": "Some of these results are doubtful; see the notes after them.", "structure": {"cell": {"a": 2.912, "b": 5.902, "c": 16.399}, "sites": [["Ti", "1a", 0, 0, 0], ["Ti", "1e", 0, 0.5, 0], ["Ti", "2p", 0.5, 0.2363, 0.5], ["Ti", "4v", 0.5, 0.2437, 0.1198], ["Ti", "4v", 0.5, 0.2632, 0.3106], ["Ni", "2q", 0, 0, 0.2281], ["Ni", "2q", 0, 0, 0.3906], ["Ni", "2r", 0, 0.5, 0.2063], ["Ni", "2r", 0, 0.5, 0.4194]], "relaxed_in": "r²SCAN", "starting_structure": "a calculated one from the Alexandria database"}, "values": {"sites": {"Ti1": {"Vzz_1e21_V_per_m2": 0.59, "asymmetry": 0.27, "Vzz_axis": "along c", "isotope": "49Ti", "quadrupole_coupling_size_MHz": 3.51, "highest_NQR_line_MHz": 0.748}, "Ti2": {"Vzz_1e21_V_per_m2": 0.93, "asymmetry": 0.48, "Vzz_axis": "along c", "isotope": "49Ti", "quadrupole_coupling_size_MHz": 5.55, "highest_NQR_line_MHz": 1.16}, "Ti3": {"Vzz_1e21_V_per_m2": -0.12, "asymmetry": 0.69, "Vzz_axis": "along c", "isotope": "49Ti", "quadrupole_coupling_size_MHz": 0.735, "highest_NQR_line_MHz": 0.149}, "Ti4": {"Vzz_1e21_V_per_m2": -0.52, "asymmetry": 0.97, "isotope": "49Ti", "quadrupole_coupling_size_MHz": 3.11, "highest_NQR_line_MHz": 0.599}, "Ti5": {"Vzz_1e21_V_per_m2": 0.27, "asymmetry": 0.93, "Vzz_axis": "at 65° to its shortest bond (to Ni)", "isotope": "49Ti", "quadrupole_coupling_size_MHz": 1.6, "highest_NQR_line_MHz": 0.311}, "Ni1": {"Vzz_1e21_V_per_m2": -2.9, "asymmetry": 0.69, "isotope": "61Ni", "quadrupole_coupling_size_MHz": 11.4, "highest_NQR_line_MHz": 6.13}, "Ni2": {"Vzz_1e21_V_per_m2": -2.16, "asymmetry": 0.69, "isotope": "61Ni", "quadrupole_coupling_size_MHz": 8.47, "highest_NQR_line_MHz": 4.56}, "Ni3": {"Vzz_1e21_V_per_m2": -1.99, "asymmetry": 0.52, "isotope": "61Ni", "quadrupole_coupling_size_MHz": 7.78, "highest_NQR_line_MHz": 4.07}, "Ni4": {"Vzz_1e21_V_per_m2": -3.27, "asymmetry": 0.46, "isotope": "61Ni", "quadrupole_coupling_size_MHz": 12.8, "highest_NQR_line_MHz": 6.64}}}, "ground_state": {"method": "r²SCAN", "program": "our DFT code", "energy_above_hull_meV_per_atom": 52, "magnetic_order": "none"}, "notes_on_the_results": {"notes": ["At Ti3, a coarser mesh of k-points changes the gradient by 18%.", "At Ti4, a coarser mesh of k-points changes the gradient by 9%.", "At Ni1, Ni2, Ni3 and Ni4, a coarser mesh of k-points may change the gradient by up to a quarter, or by 0.04 × 10²¹ V/m² where it is small.", "Where the asymmetry is near 1, Vzz's sign and axis say little.", "The remaining notes are on the crystal's structure and ground state.", "The crystal's relaxation began in space group P4/mmm with 10 atoms in the primitive cell, and didn't keep that symmetry."]}, "run_times": {"this_property": ["Our DFT code, r²SCAN single point with electric field gradients, 2 runs (40 atoms): 76 s (96 k-points) and 1.9 min (216 k-points) on 16 vCPUs (AMD EPYC)."]}}